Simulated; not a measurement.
{"formula": "Sr2ZnN2", "space_group": "I4/mmm", "property": "point defect", "of": {"defect": "interstitial Sr"}, "method": {"name": "r²SCAN supercell at one k-point, searched from several starting structures in PBEsol, relaxed in VASP, given its energies by single points in our DFT code, corrected for its size, and set against HSE06's band edges", "program": "VASP 6.6.1 for the supercells' structures, with our DFT code for their energies, our DFT code for the band edges and the permittivity, and pydefect 0.10.1 for the correction", "known_error": "This sort of defect wasn't checked systematically, but donors' levels deeper than 0.1 eV were 0.4 eV from measured ones on average, and anion vacancies' 0.6 eV; formation energies were 0.5 eV off for Schottky and Frenkel pairs, nearly all in halides, and a like calculation of neutral oxygen vacancies was 0.8 eV off. All those tests but the oxygen vacancies' had VASP's energies for the supercells, and not our DFT code's. The cells weren't relaxed again in our DFT code, which would usually change the energies only slightly."}, "notes": ["Charges from +2 to 0 were calculated, in a supercell of 60 atoms whose images lie 10.9 Å apart. There, at one mean-value k-point, away from Γ, VASP relaxed seven defect structures with PBEsol, and then, with r²SCAN, the best at each charge that the defect held. A relaxation stops, often at its first step in the second functional, once it is predicted to gain under 4 meV more in the first or 8 meV in the second, and that gain is counted. One that runs out of steps may have up to 50 meV left. The size correction (after Kumagai and Oba) uses a static permittivity of 15.4.", "N₂ is taken as no richer than at 1000 K and 1 bar, and all else is at 0 K.", "Only its likeliest places were calculated, so a lower one may have been missed. Only the nearest neighbours are listed, so longer bonds may be left out.", "The remaining notes are on the crystal's structure and ground state.", "The gap in r²SCAN is typically 20 to 30% too narrow, by our tests."], "caution": "Some of these results are doubtful; see the notes after them.", "structure": {"cell": {"a": 3.853, "c": 12.773}, "sites": [["Sr", "4e", 0, 0, 0.3415], ["Zn", "2a", 0, 0, 0], ["N", "4e", 0, 0, 0.1425]], "relaxed_in": "r²SCAN", "starting_structure": "a measured one from the Crystallography Open Database"}, "values": {"host_band_gap_eV": 1.67, "stable_charges": null, "transition_levels": [{"charges": "+2/+1", "above_valence_band_eV": null, "below_conduction_band_eV": null}], "formation_energy_with_fermi_level_at_valence_band_top_eV": {"+2": 1.44, "+1": null}, "formation_energy_with_fermi_level_in_mid_gap_eV": 3.12, "growth_for_these_energies": {"favours_the_defect": "most", "chemical_potentials_from_elements_at_0_K_eV": {"Sr": -0.36}, "in_equilibrium_with": ["solid Sr₂N from the Materials Project", "solid SrZn₅ from the Materials Project"]}, "opposite_growth": {"chemical_potentials_from_elements_at_0_K_eV": {"Sr": -0.69}, "in_equilibrium_with": ["N₂ gas at 1000 K and 1 bar", "solid Sr₄Zn₅₁ from the Materials Project"], "adds_to_formation_energy_eV": 0.33}}, "ground_state": {"method": "r²SCAN", "program": "our DFT code", "energy_above_hull_meV_per_atom": 0, "magnetic_order": "none"}, "notes_on_the_results": {"notes": ["Aligned by the mean electrostatic potential, HSE06's valence-band top lies 0.50 eV below r²SCAN's, and its conduction-band bottom 0.04 eV above r²SCAN's, whose gap is 1.13 eV with the supercell's settings. Unless it is said below, a deep level stays put while those edges move, so its depth changes by that edge's shift.", "The formation energies and levels are from single points in our DFT code with r²SCAN, at the same k-point, on the structures that VASP relaxed: the perfect cell's and the defect's at charges of +2, +1 and 0. The elements' energies are our DFT code's too, as the chemical potentials are. The structures, the spins, the orbitals that decide which states count and the trapped electron's binding are VASP's. So are r²SCAN's own gap and band edges above.", "The level (+2/+1) isn't settled: at a charge of +1, the search for a trapped electron found only one that has at most a quarter of its orbital on any one atom, and whose depth this method can't give.", "At a charge of +2, it has 4 N at 2.39 Å and 4 Sr at 2.80 Å. At a charge of 0, it has 2 N at 2.34 Å, 1 Zn at 2.63 Å and 2 Sr at 2.80 Å, and one Zn atom has moved 1.1 Å away from it.", "From its element at 0 K, whatever else that would form, it costs 0.36 eV less.", "No run was made at a negative charge, since the search stops where PBEsol shows no level of the defect's own for more electrons, so such a state isn't ruled out.", "These further numbers aren't settled. A state at a charge of +1 isn't counted, since a carrier might trap itself more deeply. If it is counted, then by r²SCAN's own states, at +2, +1 and 0, (+2/+1) lies 0.37 eV below the conduction-band bottom, and (+1/0) lies 0.22 eV below the conduction-band bottom. At a charge of +1 the search for a trapped electron found one that is bound by 0.37 eV, but only 12% of it lies on its leading atom. The distortion that traps the electron costs 0.63 eV, so that its light would peak at 0.68 eV.", "Whether a charge more negative than +1 is stable isn't known, since that turns on an energy that this method can't give.", "These numbers aren't settled, and are only for information. The charges that came out stable are +2 and 0. With the Fermi level at the valence-band top, the formation energy came out at 3.03 eV or less at a charge of +1 and 4.20 eV at 0. A bound isn't a run's energy, but that of the next charge with a weakly bound carrier added. Counted from the valence-band top, the runs put the level (+2/0) at 1.38 eV."]}, "run_times": {"this_property": ["Our DFT code, r²SCAN single point, 5 runs: from 5 s (5 atoms, 100 k-points) to 2.0 min (61 atoms, 1 k-point, spin-polarised, charged cell) on 4 vCPUs, summing to 4.8 min.", "Our DFT code, HSE06 single point with band energies (5 atoms, 147 k-points, bands at 3 k-points): 39 s on 16 vCPUs (AMD EPYC).", "Our DFT code, r²SCAN single point with band energies (5 atoms, 243 k-points, bands at 4 k-points): 7 s on 4 vCPUs (AMD EPYC).", "Our DFT code, r²SCAN DFPT Γ-point phonons, permittivity and Born charges with their ground state (5 atoms, 243 k-points, further k-points of its own for the field's response): 18 s on 16 vCPUs (AMD EPYC).", "pydefect, finite-size charge corrections, 10 runs: 2 to 4 s each on 4 vCPUs, summing to 27 s.", "Its runs, timed or not, include those on the perfect crystal, and any on an element, but not those behind its hull of competing phases."]}}